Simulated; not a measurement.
{"formula": "Pd4AlSb", "space_group": "Pnma", "property": "Bader charges", "method": {"name": "r²SCAN, with Bader's analysis of the density", "program": "our DFT code", "known_error": "In our tests on over 100 crystals, our DFT code's and VASP's mean charges of an element differed by 0.01 e in the median, and by about 0.3 e at most, in perchlorates, where our DFT code's match a calculation with all the electrons."}, "notes": ["Sites are numbered by element in the order of the structure's list, and are given only where an element's atoms differ by 0.05 e or more.", "A Bader charge is not an oxidation state: in a salt it's usually smaller, and in an alloy it also counts how the atoms share the space.", "Our own script averages the atoms' charges, and gives any maximum of the density on a bond between two like atoms of a non-metal or metalloid to those atoms.", "Electrons between the atoms, as in an electride, count as an atom's unless the density has a maximum there.", "The values leave out spin–orbit coupling."], "values": {"mean_charges_e": {"Pd": -0.6, "Al": 1.91, "Sb": 0.51}, "charges_of_unlike_sites_e": {"Pd1": -0.79, "Pd2": -0.32, "Pd3": -0.65, "Pd4": -0.66}, "mean_basin_volumes_Å3": {"Pd": 18.2, "Al": 5.9, "Sb": 18.2}}, "structure": {"cell": {"a": 6.897, "b": 3.611, "c": 15.541}, "sites": [["Pd", "4c", -0.0003, 0.25, 0.0663], ["Pd", "4c", 0.0641, 0.25, 0.7932], ["Pd", "4c", 0.1209, 0.25, 0.3474], ["Pd", "4c", 0.1326, 0.25, 0.55], ["Al", "4c", 0.254, 0.25, 0.9445], ["Sb", "4c", 0.2518, 0.25, 0.1871]], "relaxed_in": "r²SCAN", "starting_structure": "a calculated one from the Alexandria database"}, "ground_state": {"method": "r²SCAN", "program": "our DFT code", "energy_above_hull_meV_per_atom": 17, "magnetic_order": "none"}, "run_times": {"this_property": ["Our DFT code, r²SCAN single point with Bader charges (24 atoms, 252 k-points): 56 s on 16 vCPUs (Intel Xeon)."]}}